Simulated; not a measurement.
{"formula": "SrAg2CoF8", "space_group": "P1", "property": "band gap and magnetic moments under pressure", "method": {"name": "r²SCAN+U (U = 2.3 eV on Co), from cells of slightly less and more volume with the shape and atoms relaxed, at 0 K", "program": "dft", "known_error": "In our tests of r²SCAN on nine mostly stiff crystals without moments, the gap's dE/d ln V was on average 1.0 eV from the measured one and its dE/dP 7 meV per GPa, though a soft crystal's error per GPa can be many times that, and those tests say nothing of a magnet's slopes."}, "notes": ["The remaining notes are on the crystal's structure and ground state.", "r²SCAN+U can choose the wrong magnetic order, or give one to a crystal that really has none.", "With a U, an order of the d orbitals can distort a crystal far more than it really does."], "caution": "Some of these results are doubtful; see the notes after them.", "structure": {"cell": {"a": 5.409, "b": 5.443, "c": 6.482, "alpha": 110.43, "beta": 110.88, "gamma": 91.14}, "sites": [["Ag", "1a", 0, 0, 0], ["Ag", "1a", 0.2626, 0.7435, 0.5004], ["Sr", "1a", 0.5298, 0.4799, 0.0011], ["Co", "1a", 0.7592, 0.2446, 0.5005], ["F", "1a", 0.0933, 0.2242, 0.7144], ["F", "1a", 0.1961, 0.6767, 0.1563], ["F", "1a", 0.3221, 0.8098, 0.8432], ["F", "1a", 0.4332, 0.2735, 0.2784], ["F", "1a", 0.5972, 0.0835, 0.6664], ["F", "1a", 0.7229, 0.5708, 0.719], ["F", "1a", 0.7857, 0.9123, 0.2866], ["F", "1a", 0.9239, 0.4122, 0.3414]], "relaxed_in": "r²SCAN+U (U = 2.3 eV on Co)", "starting_structure": "a calculated one from the Alexandria database"}, "values": {"gap_slope_with_pressure_meV_per_GPa": -12.5, "gap_slope_with_log_volume_eV": 0.75, "least_direct_gap_slope_with_log_volume_eV": 0.78, "log_moment_slope_with_log_volume": 0.06, "hydrostatic_bulk_modulus_GPa": 60.0}, "ground_state": {"method": "r²SCAN+U", "program": "dft", "energy_above_hull_meV_per_atom": 26, "band_gap_eV": 0.72, "magnetic_order": "antiferromagnetic", "kind_of_order_is_decided_in_this_method": false}, "notes_on_the_results": {"notes": ["With 2% less and more volume (steps of 0.02 in ln V), and the shape and atoms relaxed, in the same magnetic order, the pressure changes by +1.28 and −1.12 GPa, which is a bulk modulus of 60.0 GPa. Each 1% of volume changes a by 0.33%, b by 0.51% and c by 0.24%, and the angles too.", "The r²SCAN+U gap changes by −16 meV when squeezed and by +14 meV when stretched, so dE/d ln V is 0.75 eV and dE/dP is −12.5 meV per GPa.", "The least direct gap changes by −16 meV when squeezed and by +15 meV when stretched, so its dE/d ln V is 0.78 eV and its dE/dP is −13.0 meV per GPa.", "The integral of the spin density's size, which is 0.41 μB per atom, changes by −0.10% when squeezed and by +0.12% when stretched, so d ln m/d ln V is 0.06.", "A slope of under 1 eV in the volume is within the method's error, so even its sign is unsure.", "The remaining notes are on the crystal's structure and ground state.", "The crystal's structure is within 0.1 Å of space group C2.", "The crystal's relaxation began in space group I-4 with 12 atoms in the primitive cell, and didn't keep that symmetry.", "The magnetic order is undecided, since the states that were compared may fill their orbitals differently.", "Against the structure on which the magnetic orders were first compared, the lowest one's relaxation strains the crystal by up to 5.5% and shifts atoms by up to 1.09 Å.", "The crystal has moments on Ag, which has no U, and in our tests on such compounds the gap in r²SCAN+U was typically a third of HSE06's."]}, "run_times": {"this_property": ["r²SCAN+U relaxation in a fixed cell, 11 runs (24 atoms, 126 k-points, spin-polarised): from 79 s (2 steps) to 4.0 min (7 steps) on 16 vCPUs (AMD EPYC), summing to 26 min.", "r²SCAN+U single point with band energies, 3 runs (24 atoms, 126 k-points, bands at 59 k-points, spin-polarised): 51 to 76 s each on 16 vCPUs (AMD EPYC), summing to 3.2 min.", "Together these used 7.8 vCPU-hours."]}}